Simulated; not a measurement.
{"formula": "Y4Al2O9", "space_group": "P2_1/c", "property": "point defect", "of": {"defect": "interstitial H"}, "method": {"name": "DD-RSH-CAM supercell at one k-point, with the atoms held where r²SCAN left them after a search in PBEsol, and corrected for its size", "program": "VASP 6.6.1, with our DFT code for the band gap and the permittivities, and pydefect 0.10.1 for the correction", "known_error": "Hydrogen's levels were 0.13 eV from measured ones on average in eight semiconductors, though in wide gaps it came out deep where a shallow state is also seen."}, "notes": ["Charges from +1 to −1 were calculated, in a supercell of 120 atoms whose images lie 11.2 Å apart. There, at one mean-value k-point, away from Γ, VASP relaxed eleven defect structures with PBEsol, and then, with r²SCAN, the best at each charge that the defect held. A relaxation stops, often at its first step in the second functional, once it is predicted to gain under 4 meV more in the first or 8 meV in the second, and that gain is counted. One that runs out of steps may have up to 50 meV left. The size correction (after Kumagai and Oba) uses a static permittivity of 12.4 to 14.3 by axis.", "VASP then ran DD-RSH-CAM on four of the defect's structures and on the perfect cell, with the atoms held. Those are the states that were stable in r²SCAN or might become so, and the hybrid hasn't tested any other charge. The valence-band top is the perfect cell's highest level, moved by r²SCAN's step from its k-point to the true top, and the gap of 7.8 eV is DD-RSH-CAM's by our DFT code. DD-RSH-CAM's share of exact exchange falls from 100% at short range to 29% at long range, which is the inverse of the crystal's electronic permittivity, and is half way between at 0.3 Å.", "Only its likeliest places were calculated, so a lower one may have been missed. Only the nearest neighbours are listed, so longer bonds may be left out.", "In our tests on nine oxides of Zn, Cd or main-group metals, DD-RSH-CAM's gap was always wider than the measured one, by 0.7 eV on average. So this gap may be too wide, and levels may lie nearer one edge or both than is given.", "The remaining notes are on the crystal's structure and ground state.", "The gap in r²SCAN is typically 20 to 30% too narrow, by our tests."], "caution": "Some of these results are doubtful; see the notes after them.", "values": {"host_band_gap_eV": 7.75, "stable_charges": [1, -1], "transition_levels": [{"charges": "+1/-1", "above_valence_band_eV": 5.16, "below_conduction_band_eV": 2.59}]}, "structure": {"cell": {"a": 7.347, "b": 10.415, "c": 11.135, "beta": 108.35}, "sites": [["Y", "4e", 0.0852, 0.117, 0.4117], ["Y", "4e", 0.2321, 0.6118, 0.7131], ["Y", "4e", 0.2764, 0.0941, 0.8051], ["Y", "4e", 0.4092, 0.6326, 0.0587], ["Al", "4e", 0.0883, 0.6801, 0.3842], ["Al", "4e", 0.4551, 0.1748, 0.1243], ["O", "4e", 0.0258, 0.5244, 0.3293], ["O", "4e", 0.0332, 0.2286, 0.7477], ["O", "4e", 0.1134, 0.7366, 0.5366], ["O", "4e", 0.1891, 0.0033, 0.6064], ["O", "4e", 0.3185, 0.7228, 0.3824], ["O", "4e", 0.3218, 0.2366, 0.9779], ["O", "4e", 0.3334, 0.0002, 0.3911], ["O", "4e", 0.4329, 0.0104, 0.1414], ["O", "4e", 0.4759, 0.2418, 0.7659]], "relaxed_in": "r²SCAN", "starting_structure": "a calculated one from the Materials Project"}, "ground_state": {"method": "r²SCAN", "program": "our DFT code", "energy_above_hull_meV_per_atom": 22, "magnetic_order": "none"}, "notes_on_the_results": {"notes": ["As the Fermi level rises through the gap, the defect's charge goes from +1 to −1. (+1/−1) lies 5.16 eV above the valence-band top and 2.59 eV below the conduction-band bottom. It takes more than one electron at once (negative U), and there the charge 0 lies 1.75 eV higher.", "Counting from the valence-band top, the study from r²SCAN's energies, in HSE06's gap of 6.1 eV, has (+1/−1) at 3.91 eV. That puts (+1/−1) 2.22 eV below HSE06's conduction-band bottom.", "At a charge of +1, it has 1 O at 0.98 Å. At a charge of −1, it has 2 Al at 1.85 to 1.89 Å and 2 Y at 2.56 to 2.64 Å.", "Another form of this crystal is 2 meV per atom lower, so this one may be unstable to a distortion that this supercell can't hold."]}, "run_times": {"this_property": ["Our DFT code, r²SCAN DFPT permittivity and Born charges with their ground state (60 atoms, 12 k-points, further k-points of its own for the field's response): 59 s on 16 vCPUs (AMD EPYC).", "Our DFT code, RPA@r²SCAN dielectric matrix at one q-point with its ground state (60 atoms, 2 k-points, 3,374 empty bands, 100 eV screening cutoff): 6.9 min on 16 vCPUs (AMD EPYC).", "Our DFT code, DD-RSH-CAM single point (60 atoms, 6 k-points): 2.8 min on 32 vCPUs (AMD EPYC).", "Our DFT code, DD-RSH-CAM's screened stand-in single point with band energies (60 atoms, 6 k-points, bands at 1 k-point): 3.4 min on 32 vCPUs (AMD EPYC).", "Our DFT code, r²SCAN single point (60 atoms, 12 k-points): 17 s on 16 vCPUs (AMD EPYC).", "Our DFT code, HSE06 single point with band energies (60 atoms, 6 k-points, bands at 1 k-point): 2.3 min on 32 vCPUs (AMD EPYC).", "Our DFT code, r²SCAN single point with band energies (60 atoms, 36 k-points, bands at 4 k-points): 21 s on 16 vCPUs (AMD EPYC).", "Our DFT code, r²SCAN DFPT Γ-point phonons, permittivity and Born charges with their ground state (60 atoms, 12 k-points, further k-points of its own for the field's response): 6.9 min on 16 vCPUs (AMD EPYC).", "pydefect, finite-size charge corrections, 17 runs: 2 to 5 s each on 4 vCPUs, summing to 48 s.", "Its runs, timed or not, include those on the perfect crystal, and the semilocal search for the defect's structures."]}}